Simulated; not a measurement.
{"formula": "FeV3O8", "space_group": "C2", "property": "band gap", "method": {"name": "HSE06, without phonons or spin–orbit coupling", "program": "dft", "known_error": "In our tests on 44 magnetic insulators of 3d metals, HSE06 missed the measured gap, mostly an edge of absorption, by 0.7 eV on average, and was usually too wide."}, "notes": ["The least direct gap is taken within one spin.", "HSE06 can hold up moments and open a false gap in a compound that is really a metal, as many with one d electron or a mixed valence are.", "Coordinates of k are in the reciprocal axes of the conventional cell.", "The remaining notes are on the crystal's structure and ground state.", "r²SCAN+U can choose the wrong magnetic order, or give one to a crystal that really has none."], "caution": "The crystal's structure or ground state is in some doubt; see the notes after the results.", "values": {"band_gap_eV": 0.99, "gap_type": "indirect", "valence_top_at": "zone-boundary point k = (0, 1, 0.5)", "conduction_bottom_at": "zone-boundary point k = (0, 0, 0.5)", "least_direct_gap_eV": 1.45, "least_direct_gap_at": "zone-boundary point k = (0, 0, 0.5)", "sizes_of_the_largest_moments_within_atomic_spheres_μB": {"Fe": 3.82, "V": 1.29, "O": 0.1}}, "structure": {"cell": {"a": 8.136, "b": 8.177, "c": 8.127, "beta": 90.16}, "sites": [["Fe", "2a", 0, 0, 0], ["V", "2b", 0, 0.5248, 0.5], ["V", "4c", 0.2375, 0.2617, 0.7523], ["O", "4c", 0.1032, 0.131, 0.8444], ["O", "4c", 0.1274, 0.6525, 0.3668], ["O", "4c", 0.1306, 0.3957, 0.6292], ["O", "4c", 0.1563, 0.8681, 0.1021]], "relaxed_in": "r²SCAN+U (U = 2.5 eV on Fe and 1 eV on V)", "starting_structure": "a calculated one from the Alexandria database"}, "ground_state": {"method": "r²SCAN+U", "program": "dft", "energy_above_hull_meV_per_atom": 91, "band_gap_eV": 0.24, "magnetic_order": "ferrimagnetic"}, "notes_on_the_results": {"notes": ["Both edges belong to the minority spin.", "The remaining notes are on the crystal's structure and ground state.", "The crystal's relaxation began in space group P1 with 12 atoms in the primitive cell, and ended within 0.03 Å of the higher symmetry of space group C2.", "Another structure of this formula, one from Alexandria in space group P-1, lies 73 meV per atom below the crystal."]}, "run_times": {"this_property": ["HSE06 single point with band energies, 3 runs (12 atoms, 32 k-points, spin-polarised): from 66 s to 79 s (both of those: bands at 5 k-points) on 16 vCPUs (Intel Xeon), summing to 3.6 min.", "PBEsol+U single point, 2 runs (12 atoms, 8 k-points, spin-polarised): 8 to 10 s each on 4 vCPUs (Intel Xeon).", "PBEsol+U search for the lowest filling of the orbitals (12 atoms, 8 k-points, spin-polarised, light settings): 21 s on 4 vCPUs (Intel Xeon).", "Together these used 61 vCPU-minutes."]}}